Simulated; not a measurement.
{"formula": "Ca4RhO6", "space_group": "R-3c", "property": "phonon spectrum", "method": {"name": "harmonic phonons by finite displacements in r²SCAN", "program": "The DFT code for the forces and phonopy 4.13 for the interpolation, with our own scripts for the force constants and sums", "known_error": "In our tests on crystals that r²SCAN makes magnetic metals, the highest optical frequency at Γ, without any longitudinal shift, was typically 4% from the measured one and at worst 19% (12 crystals), but it gave a stable ferromagnet (hcp Co) a large imaginary mode in two programs."}, "notes": ["The force constants are from frozen waves at 6 distinct wavevectors, on a superlattice that is at least 12 Å across.", "Its magnetic state has less symmetry than its space group, as has any distortion that comes with it, which can split modes, and where it makes two kinds of one named point, the softer is listed.", "The electrons are smeared by 0.15 eV, which weakens any anomaly that comes from the Fermi surface.", "The sums over the modes are given whether or not the crystal survives to each temperature, and leave out anharmonicity, thermal expansion, the electrons' part and the spins' part.", "The k-points can move a metal's low modes far: in our tests a denser mesh raised one by half in one metal, and made a large imaginary one real in another.", "The spectrum is that of this magnetic state, and weak moments that the real metal lacks could hide an instability.", "An instability that the Fermi surface causes between the calculated wavevectors could be missed, as could a weak one to a uniform strain.", "The Debye temperature is that of a Debye spectrum with the same mean frequency, and can lie far from the usual one, which rests on the sound waves.", "The dispersion's lines are in the reciprocal axes of the conventional cell, and run from Γ up to the wave that doubles the primitive cell. A point with * is interpolated, which is least sure for the lowest branches, and can make a real mode imaginary. The moments make some equivalent directions unlike. Each line is only one of those, and its indices don't say which.", "Wavevectors q are in the reciprocal axes of the conventional cell.", "The remaining notes are on the crystal's structure and ground state.", "Without a U, r²SCAN can turn an insulating oxide or halide with moments into a metal.", "r²SCAN can give a metal moments that are too large, or that the real one lacks, and can choose the wrong order."], "caution": "Some of these results are doubtful; see the notes after them.", "structure": {"cell": {"a": 9.282, "c": 11.134}, "sites": [["Ca", "6a", 0, 0, 0.25], ["Ca", "18e", 0.364, 0, 0.25], ["Rh", "6b", 0, 0, 0], ["O", "36f", 0.0315, 0.1911, 0.3961]], "relaxed_in": "r²SCAN", "starting_structure": "a calculated one from the Alexandria database"}, "values": {"has_imaginary_modes": false, "highest_frequency_cm-1": 635, "optical_frequencies_at_gamma_cm-1": [117, 118, 142, 145, 152, 162, 164, 164, 168, 172, 174, 185, 186, 192, 193, 194, 215, 215, 224, 227, 227, 237, 240, 252, 253, 256, 261, 261, 266, 269, 289, 317, 318, 321, 322, 325, 332, 342, 343, 356, 360, 382, 384, 394, 398, 411, 412, 429, 430, 449, 479, 484, 489, 493, 493, 518, 523, 541, 559, 559, 565, 572, 617], "frequencies_at_zone_boundary_cm-1": {"q = (1/2, 0, 1/2)": [75, 78, 95, 96, 147, 147, 153, 154, 160, 161, 167, 170, 176, 178, 179, 180, 186, 190, 198, 200, 210, 211, 226, 227, 230, 230, 247, 250, 253, 256, 276, 277, 282, 290, 302, 303, 311, 312, 332, 333, 341, 346, 370, 376, 379, 383, 401, 403, 409, 410, 418, 422, 458, 463, 475, 479, 503, 510, 521, 525, 550, 550, 553, 555, 616, 621], "q = (0, 1/2, 1)": [88, 106, 116, 122, 131, 135, 140, 154, 154, 155, 164, 167, 178, 186, 186, 193, 197, 199, 200, 208, 220, 221, 224, 225, 227, 229, 236, 243, 246, 249, 258, 258, 273, 279, 281, 312, 313, 319, 340, 352, 352, 356, 360, 373, 376, 384, 388, 397, 412, 413, 415, 426, 453, 459, 459, 473, 494, 500, 507, 526, 553, 562, 568, 571, 615, 635], "q = (0, 0, 3/2)": [114, 114, 129, 129, 134, 134, 158, 158, 161, 161, 165, 165, 180, 180, 182, 182, 183, 183, 214, 214, 217, 217, 224, 224, 230, 230, 231, 231, 244, 244, 261, 261, 273, 273, 314, 314, 317, 317, 344, 344, 348, 348, 366, 366, 377, 377, 400, 400, 405, 405, 412, 412, 455, 455, 479, 479, 488, 488, 514, 514, 576, 576, 597, 597, 605, 605]}, "dispersion_cm-1": {"(ζ, 0, 0)": {"ζ = 0": [0, 0, 0, 117, 118, 142, 145, 152, 162, 164, 164, 168, 172, 174, 185, 186, 192, 193, 194, 215, 215, 224, 227, 227, 237, 240, 252, 253, 256, 261, 261, 266, 269, 289, 317, 317, 321, 322, 325, 332, 342, 343, 356, 360, 382, 384, 394, 398, 411, 412, 429, 430, 449, 479, 484, 489, 493, 493, 518, 523, 541, 559, 559, 565, 572, 617], "ζ = 3/4*": [93, 107, 111, 119, 134, 136, 145, 149, 151, 157, 164, 171, 172, 181, 181, 190, 192, 205, 206, 209, 210, 218, 220, 227, 235, 236, 241, 244, 248, 254, 254, 261, 274, 285, 298, 303, 320, 331, 335, 343, 349, 349, 367, 369, 376, 387, 392, 400, 408, 413, 417, 419, 451, 458, 478, 489, 493, 498, 511, 526, 548, 553, 583, 589, 601, 620], "ζ = 3/2": [88, 106, 116, 122, 131, 135, 140, 154, 154, 155, 164, 167, 178, 186, 186, 193, 197, 199, 200, 208, 220, 221, 224, 225, 227, 229, 236, 243, 246, 249, 258, 258, 273, 279, 281, 312, 313, 319, 340, 352, 352, 356, 360, 373, 376, 384, 388, 397, 412, 413, 415, 426, 453, 459, 459, 473, 494, 500, 507, 526, 553, 562, 568, 571, 615, 635]}, "(ζ, ζ, 0)": {"ζ = 0": [0, 0, 0, 117, 118, 142, 145, 152, 162, 164, 164, 168, 172, 174, 185, 186, 192, 193, 194, 215, 215, 224, 227, 227, 237, 240, 252, 253, 256, 261, 261, 266, 269, 289, 317, 317, 321, 322, 325, 332, 342, 343, 356, 360, 382, 384, 394, 398, 411, 412, 429, 430, 449, 479, 484, 489, 493, 493, 518, 523, 541, 559, 559, 565, 572, 617], "ζ = 1/3*": [72, 90, 109, 123, 129, 133, 139, 151, 161, 162, 166, 168, 170, 179, 183, 191, 192, 198, 205, 208, 213, 221, 224, 228, 230, 239, 246, 247, 248, 254, 259, 264, 272, 285, 294, 309, 316, 322, 335, 340, 346, 354, 361, 375, 381, 386, 392, 397, 410, 414, 416, 425, 448, 462, 466, 489, 494, 511, 512, 532, 537, 557, 565, 579, 600, 627], "ζ = 1/2": [93, 108, 118, 122, 130, 130, 138, 149, 153, 158, 164, 166, 179, 188, 189, 190, 199, 199, 203, 210, 219, 220, 224, 224, 228, 230, 238, 245, 247, 251, 260, 262, 275, 285, 288, 307, 316, 318, 341, 351, 353, 356, 361, 369, 375, 386, 394, 400, 412, 413, 413, 425, 446, 457, 460, 488, 494, 507, 514, 529, 542, 562, 572, 579, 606, 630]}, "(0, 0, ζ)": {"ζ = 0": [0, 0, 0, 117, 118, 142, 145, 152, 162, 164, 164, 168, 172, 174, 185, 186, 192, 193, 194, 215, 215, 224, 227, 227, 237, 240, 252, 253, 256, 261, 261, 266, 269, 289, 317, 317, 321, 322, 325, 332, 342, 343, 356, 360, 382, 384, 394, 398, 411, 412, 429, 430, 449, 479, 484, 489, 493, 493, 518, 523, 541, 559, 559, 565, 572, 617], "ζ = 3/4*": [90, 90, 114, 119, 127, 133, 146, 154, 157, 158, 161, 162, 172, 176, 178, 185, 186, 193, 209, 214, 214, 221, 225, 225, 232, 237, 239, 244, 252, 254, 271, 272, 274, 289, 292, 303, 321, 332, 336, 337, 347, 347, 365, 369, 378, 379, 398, 399, 413, 414, 418, 420, 452, 461, 479, 489, 496, 506, 507, 522, 545, 548, 563, 602, 605, 614], "ζ = 3/2": [114, 114, 129, 129, 134, 134, 158, 158, 161, 161, 165, 165, 180, 180, 182, 182, 183, 183, 214, 214, 217, 217, 224, 224, 230, 230, 231, 231, 244, 244, 261, 261, 273, 273, 314, 314, 317, 317, 344, 344, 348, 348, 366, 366, 377, 377, 400, 400, 405, 405, 412, 412, 455, 455, 479, 479, 488, 488, 514, 514, 576, 576, 597, 597, 605, 605]}}, "density_of_states": {"bin_width_cm-1": 40, "percent_of_modes": [0, 1, 4, 9, 13, 13, 10, 7, 7, 8, 7, 5, 6, 5, 3, 3]}, "mean_frequency_cm-1": 311, "mean_frequency_by_element_cm-1": {"Ca": 215, "Rh": 263, "O": 382}, "debye_temperature_of_the_mean_frequency_K": 596, "widest_gap_cm-1": 16, "branch_groups": [{"branches": 52, "range_cm-1": [0, 430], "kinetic_energy_percent": {"Ca": 45, "O": 45}}, {"branches": 14, "range_cm-1": [446, 635], "kinetic_energy_percent": {"O": 89}}], "zero_point_energy_meV_per_atom": 57.8, "vibrational_free_energy_meV_per_atom": {"50 K": 58, "100 K": 56, "200 K": 48, "298 K": 31, "600 K": -60, "1000 K": -236}, "vibrational_entropy_J_per_K_mol_atoms": {"50 K": 0.8, "100 K": 4.2, "200 K": 12.9, "298 K": 20.3, "600 K": 35.9, "1000 K": 48.2}, "isochoric_heat_capacity_J_per_K_mol_atoms": {"50 K": 2.3, "100 K": 8.3, "200 K": 16.7, "298 K": 20.4, "600 K": 23.6, "1000 K": 24.5}, "isochoric_specific_heat_at_298_K_J_per_g_K": 0.623, "mean_on_site_force_constant_N_per_m": {"Ca": 123, "Rh": 572, "O": 154}, "rms_displacement_along_one_axis_at_298_K_Å": {"Ca": 0.08, "Rh": 0.058, "O": 0.085}, "rms_displacement_along_one_axis_at_0_K_Å": {"Ca": 0.047, "Rh": 0.03, "O": 0.058}, "rms_displacement_by_axis_at_298_K_Å": {"Ca": {"c": 0.075, "perpendicular to c": 0.083}, "Rh": {"c": 0.053, "perpendicular to c": 0.06}, "O": {"c": 0.076, "perpendicular to c": 0.089}}}, "ground_state": {"method": "r²SCAN", "program": "dft", "energy_above_hull_meV_per_atom": 15, "magnetic_order": "ferromagnetic", "kind_of_order_is_decided_in_this_method": false}, "notes_on_the_results": {"notes": ["The zone's boundary is listed only where a wave doubles the cell. The softest mode there has 47% of its kinetic energy on Ca, 28% on O and 24% on Rh, and moves the atoms mostly perpendicular to c.", "It's calculated as a metal, without LO–TO splitting, so if the real crystal has a gap, the top of each band of modes may be too low.", "The forces are those of its calculated ferromagnetic order at 0 K.", "The remaining notes are on the crystal's structure and ground state.", "The magnetic order is undecided, since the lowest states are too close to rank with confidence.", "A distortion to a lower symmetry strains the crystal by up to 0.9% and shifts atoms by up to 0.03 Å, which is averaged out in the structure that is given.", "The ground state leaves out spin–orbit coupling, which is strong on Rh, and can change or remove the moments, and with them the order and any gap."]}, "run_times": {"this_property": ["r²SCAN single point, 161 runs (spin-polarised): from 26 s (22 atoms, 128 k-points) to 3.0 min (44 atoms, 64 k-points) on 16 vCPUs, summing to 4.3 h.", "phonopy, phonon spectrum and thermal properties from given force constants (22 atoms): 2 s on 4 vCPUs (AMD EPYC).", "phonopy, phonon density of states from given force constants (22 atoms): 2 s on 4 vCPUs (AMD EPYC).", "phonopy, phonon dispersion from given force constants (22 atoms): 1 s on 4 vCPUs (AMD EPYC).", "Together these used 68 vCPU-hours."]}}